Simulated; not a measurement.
{"formula": "TlPdPu2S4", "space_group": "Cmcm", "property": "magnetic ground state among collinear orders", "method": {"name": "r²SCAN", "program": "dft", "known_error": "On compounds of Ce, Yb and the actinides in our tests, it told rightly whether a magnet has a net moment or is an antiferromagnet in 29 of 41, and gave moments to 30 of 43 that have no magnetic order."}, "notes": ["The moments are spins alone, and a site's is that within a sphere whose radius is about 0.4 of its atom's shortest bond.", "A label such as S1 counts that element's sites, in the structure's order.", "The values with spin–orbit coupling rest on a further run, with no atom moved and the spins started along c. All the others leave it out. A small change in an actinide's spin doesn't show that the coupling matters little.", "The polarisation is averaged over about 0.1 eV.", "A partly filled 5f shell has several states in r²SCAN, and a calculation can end in one that is up to 0.1 eV per atom above the lowest, with another gap and another ranking of the magnetic orders. In our tests, r²SCAN's volumes for metals with moments on plutonium ran from 6% too small to 10% too large.", "The moments on plutonium are the spins alone, without the orbital moment, which opposes the spin and is usually as large or larger. The real moments on plutonium, and their order, may be quite different, and in many such metals they vanish. With five 5f electrons plutonium's real moment is about 1 μB at most, and with six it is zero, so a larger spin here doesn't mean a larger real moment.", "r²SCAN can give a metal moments that are too large, or that the real one lacks, and can choose the wrong order."], "caution": "Some of these results are doubtful; see the notes after them.", "structure": {"cell": {"a": 4.006, "b": 13.795, "c": 13.965}, "sites": [["Tl", "4c", 0, 0.1134, 0.25], ["Pd", "4c", 0, 0.8374, 0.25], ["Pu", "8f", 0, 0.3673, 0.0648], ["S", "4a", 0, 0, 0], ["S", "4c", 0, 0.4347, 0.25], ["S", "8f", 0, 0.264, 0.605]], "relaxed_in": "r²SCAN", "starting_structure": "a calculated one from the Alexandria database"}, "values": {"magnetic_order": "ferrimagnetic", "kind_of_order_is_decided_in_this_method": true, "net_moment_μB_per_formula_unit": 9.06, "magnetisation_T": 0.55, "site_moments_μB": {"Pd": -0.32, "Pu": 4.59, "S1": -0.09, "S2": -0.17, "S3": -0.1}, "spin_polarisation_at_fermi_level_percent": 81, "with_spin_orbit": {"sizes_of_spin_moments_μB": {"Pd": 0.29, "Pu": 4.37, "S": 0.1}, "net_spin_moment_μB_per_formula_unit": 8.72}, "without_it_on_the_same_k_points": {"sizes_of_spin_moments_μB": {"Pd": 0.32, "Pu": 4.59, "S": 0.12}, "net_spin_moment_μB_per_formula_unit": 9.06}, "list_of_orders": [{"order": "parallel spins on Pu with Pd opposed", "energy_meV_per_magnetic_atom": 0}, {"order": "spins opposed in none of the Pu–Pu pairs at 4.01 Å, all at 4.09 Å, none at 4.21 Å, none at 5.17 Å and all at 5.72 Å", "energy_meV_per_magnetic_atom": 5.1}, {"order": "spins opposed in none of the Pu–Pu pairs at 4.01 Å, none at 4.09 Å, all at 4.21 Å, none at 5.17 Å and none at 5.72 Å", "energy_meV_per_magnetic_atom": 14.5}, {"order": "spins opposed in none of the Pu–Pu pairs at 4.01 Å, none at 4.09 Å, none at 4.21 Å, all at 5.17 Å and none at 5.72 Å", "energy_meV_per_magnetic_atom": 20}, {"order": "spins opposed in none of the Pu–Pu pairs at 4.01 Å, all at 4.09 Å, none at 4.21 Å, all at 5.17 Å and all at 5.72 Å", "energy_meV_per_magnetic_atom": 29}]}, "ground_state": {"method": "r²SCAN", "program": "dft", "energy_above_hull_meV_per_atom": 56}, "notes_on_the_results": {"notes": ["By their coarse meshes of k-points, the list's energies can be several meV off.", "The pairs that S bridges at over 140° are Pu–S–Pu at 5.17 Å (140°) and 5.72 Å (180°), all parallel; and Pd–S–Pu at 5.22 Å (176°), all opposed.", "This is the lowest state found from 14 collinear starts. The list's distances and energies, per Pu, are from rougher runs with fewer k-points, on the structure relaxed from parallel spins. With the two compared states relaxed and with the full k-points, the best other state whose large spins aren't parallel lies 5.0 meV per Pu higher. The list leaves out further states, from +29 up.", "It isn't a half-metal: the minority spin has a gap of 1.29 eV, but the Fermi level lies 0.09 eV below it. DFT can miss strong correlation in the 5f bands of plutonium, so the real states at the Fermi level may be quite different.", "Spin–orbit coupling takes the ground state's density of states at the Fermi level from 0.66 to 0.86 per eV per atom. So large a change may come from a sharp peak, and is then unreliable."]}}